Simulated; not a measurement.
{"formula": "FeRu5", "space_group": "Amm2", "property": "altermagnetism and spin splitting", "method": {"name": "r²SCAN", "program": "dft", "known_error": "Its classing of a given order agreed with a second analysis for all 137 antiferromagnets in our tests, so it is as sure as the calculated order and structure."}, "notes": ["The remaining notes are on the crystal's structure and ground state.", "r²SCAN puts the magnetic metals Cr, Fe and Co too low in energy beside many of their compounds, so one that has been made can seem unstable, most of all where that element is among its competing phases.", "r²SCAN can give a metal moments that are too large, or that the real one lacks, and can choose the wrong order."], "values": {"is_altermagnet": false, "largest_spin_moment_within_a_sphere_μB": 2.8}, "structure": {"cell": {"a": 4.244, "b": 2.705, "c": 13.862}, "sites": [["Fe", "2a", 0, 0, 0], ["Ru", "2a", 0, 0, 0.3355], ["Ru", "2a", 0, 0, 0.6671], ["Ru", "2b", 0.5, 0, 0.1117], ["Ru", "2b", 0.5, 0, 0.448], ["Ru", "2b", 0.5, 0, 0.78]], "relaxed_in": "r²SCAN", "starting_structure": "a calculated one from the Alexandria database"}, "ground_state": {"method": "r²SCAN", "program": "dft", "energy_above_hull_meV_per_atom": 52, "magnetic_order": "antiferromagnetic"}, "notes_on_the_results": {"notes": ["In the calculated order, spins are opposed in all of the Fe–Fe pairs at 2.70 Å. The real crystal's pattern can be another.", "It isn't an altermagnet, since a translation takes one spin's atoms to the other's, which makes the two spins' bands the same at every k-point. None of the orders that were searched is one."]}}